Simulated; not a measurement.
{"material": "amorphous Si₅₅Al₃₀Zn₁₅ oxide", "family": "silicate glasses and oxynitrides", "design": {"base": "Si", "second": "Al", "second_percent": 30, "third": "Zn", "third_percent": 15, "fourth": null, "fourth_percent": 0, "nitrogen": 0}, "nominal_atomic_percent": {"Al": 11.11, "O": 62.96, "Si": 20.37, "Zn": 5.56}, "method": "One cell of this glass, which learned potentials quenched from the melt and DFT then relaxed. One cell's values scatter about the glass's. Springs kept the hot anions from pairing. So fast a quench leaves more disorder than a real glass has, and the composition may really crystallise or unmix. VASP then calculated the cells in r²SCAN+rVV10 at one k-point, without spin. A cell counts as relaxed if no force is over 0.15 eV/Å. A learned potential proposes how the ions follow a strain or a field, and directions in which it slides are pinned. That can leave one cell's modulus a fifth too high. The moduli are Voigt's averages, an upper bound. Neighbours are counted within 1.32 times the cation's usual distance to its three nearest anions, and their means are over the cations. The mean bond length averages each kind of bond's median. The formation energy is from the elements' crystals and molecules, whose runs had their own cutoff and k-meshes, with no correction. The electrons' responses are plain r²SCAN's. The spectrum is of independent electrons on a finer mesh, with the empty bands raised by HSE06's shift. Tauc's line is fitted where α is 30,000 to 200,000 per cm, and no gap is given where it ends well below the cells' lowest transitions. The index is at 633 nm, from ε∞ in a finite field, with that spectrum's dispersion.", "check_against_measurements": {"summary": "Against measurements on dense films and bulk glasses of oxides and oxynitrides, this method's mean error, and its root-mean-square error in a change, were: density 1% low and 5% (45 cases); Young's modulus 18% low and 21% (29 cases); index 1% high and 3% (34 cases); dielectric constant κ 3% low and 37% (76 cases); Tauc gap 13% low and 23% (31 cases, and 1 with no value). Over amorphous materials of all sorts, they were 1% high and 2% for 50 bond lengths, and 1% high and 13% for 53 coordination numbers. No formation energy or thermal conductivity was compared.", "properties": {"density": {"bar": "met", "least_change_taken_as_resolved": "12%"}, "Young's modulus": {"bar": "missed, with an error in a change of 21% (23% among films), against a bar of 11% and 64% for predicting no change", "least_change_taken_as_resolved": "26%"}, "refractive index": {"bar": "missed, with an error in a change of 4.1% among films, against a bar of 3.5% and 19% for predicting no change", "least_change_taken_as_resolved": "7%"}, "dielectric constant κ": {"bar": "missed, with an error in a change of 37% (45% among films), against a bar of 15% and 90% for predicting no change", "least_change_taken_as_resolved": "45%"}, "Tauc gap": {"bar": "missed, with an error in a change of 23%, against a bar of 9% and 39% for predicting no change", "least_change_taken_as_resolved": "26%"}, "mean bond length": {"bar": "missed, with an error in a change of 2.7% among films, against a bar of 2% and 22% for predicting no change", "least_change_taken_as_resolved": "4%"}, "mean coordination number": {"bar": "missed, with an error in a change of 13% (15% among films), against a bar of 10% and 69% for predicting no change", "least_change_taken_as_resolved": "17%"}}}, "atoms_in_the_cell": {"Al": 10, "O": 62, "Si": 21, "Zn": 5}, "density_g_per_cm3": 2.461, "youngs_modulus_gpa": 73.268, "mean_coordination": 4.139, "mean_bond_length_angstrom": 1.736, "formation_energy_ev_per_atom": -2.867, "bulk_modulus_gpa": 51.203, "shear_modulus_gpa": 29.04, "failures": [], "structure_from_the_learned_potential": {"cubic_cell_side_angstrom": 11.358, "positions_angstrom": {"Al": [[8.443, 6.254, 0.055], [3.797, 5.416, 2.044], [6.134, 1.67, 9.295], [1.787, 9.222, 1.28], [6.911, 7.386, 8.895], [8.696, 8.184, 7.259], [11.193, 5.132, 9.82], [4.201, 8.196, 8.401], [7.483, 1.927, 4.279], [10.302, 4.557, 6.856]], "O": [[11.131, 1.009, 10.959], [8.214, 6.62, 7.951], [8.017, 2.066, 5.886], [6.944, 6.647, 10.501], [4.94, 6.795, 2.298], [8.886, 3.819, 7.671], [11.217, 10.617, 4.457], [11.082, 5.737, 8.046], [3.919, 5.497, 0.262], [1.049, 8.196, 2.549], [9.051, 7.639, 0.879], [7.642, 5.296, 1.337], [6.596, 0.018, 9.211], [2.273, 5.802, 2.644], [1.934, 2.347, 10.19], [2.388, 0.144, 3.933], [1.108, 1.052, 5.932], [0.205, 3.423, 6.625], [7.866, 9.054, 8.589], [6.75, 4.387, 6.12], [10.266, 0.715, 2.085], [1.412, 5.358, 10.507], [1.527, 7.401, 6.885], [9.583, 5.499, 5.474], [3.937, 1.434, 2.204], [9.412, 7.475, 3.538], [0.578, 7.762, 9.291], [3.541, 4.25, 9.321], [5.358, 8.302, 4.634], [7.442, 2.39, 10.413], [0.29, 6.324, 4.229], [2.576, 7.616, 4.55], [6.202, 2.356, 1.365], [0.27, 1.379, 8.366], [5.578, 8.828, 9.413], [0.32, 10.19, 1.087], [6.54, 2.677, 8.008], [10.393, 8.223, 7.101], [3.926, 8.432, 6.633], [9.828, 4.984, 2.796], [7.807, 3.523, 3.484], [3.032, 10.326, 1.705], [2.146, 8.152, 0.021], [5.732, 2.185, 4.032], [8.802, 2.995, 1.167], [5.675, 7.274, 7.542], [8.012, 0.523, 3.488], [7.488, 8.182, 5.955], [10.87, 3.377, 9.798], [2.528, 2.485, 7.654], [6.671, 6.107, 4.164], [5.919, 9.903, 7.022], [4.626, 4.021, 2.705], [9.109, 9.77, 2.36], [1.886, 9.87, 5.91], [9.561, 5.387, 10.442], [4.442, 1.816, 9.561], [1.469, 1.138, 1.647], [3.24, 6.863, 9.415], [2.839, 9.213, 8.945], [7.993, 0.456, 0.869], [7.02, 8.206, 2.526]], "Si": [[6.473, 9.964, 8.567], [8.612, 8.203, 2.297], [8.507, 4.221, 2.217], [2.992, 5.421, 10.251], [0.392, 1.997, 9.847], [7.525, 3.194, 6.904], [5.097, 2.444, 2.558], [3.165, 2.661, 9.148], [0.18, 7.339, 7.762], [2.082, 8.124, 9.81], [1.259, 11.095, 5.034], [0.139, 0.448, 1.072], [10.088, 6.041, 4.006], [2.728, 0.39, 2.384], [2.45, 8.387, 5.965], [5.802, 8.438, 6.229], [5.982, 7.371, 3.468], [7.602, 2.016, 0.629], [1.021, 2.119, 7.1], [1.571, 6.955, 3.475], [8.811, 0.038, 2.226]], "Zn": [[5.705, 6.482, 0.521], [6.068, 4.292, 4.307], [8.852, 3.599, 9.657], [11.034, 9.527, 3.023], [7.598, 6.094, 6.058]]}}, "structure_relaxed_by_dft": {"cubic_cell_side_angstrom": 11.371, "positions_angstrom": {"Al": [[8.448, 6.27, 0.056], [3.792, 5.418, 2.032], [6.15, 1.665, 9.315], [1.777, 9.23, 1.281], [6.896, 7.378, 8.913], [8.688, 8.191, 7.282], [11.199, 5.145, 9.84], [4.2, 8.196, 8.397], [7.497, 1.938, 4.268], [10.315, 4.559, 6.865]], "O": [[11.176, 1.039, 10.998], [8.208, 6.624, 7.966], [8.071, 2.077, 5.864], [6.954, 6.654, 10.52], [4.939, 6.787, 2.315], [8.901, 3.824, 7.681], [11.3, 10.736, 4.361], [11.092, 5.738, 8.061], [3.92, 5.538, 0.253], [1.039, 8.192, 2.538], [9.057, 7.642, 0.9], [7.637, 5.307, 1.334], [6.567, 11.369, 9.26], [2.258, 5.794, 2.615], [1.953, 2.381, 10.215], [2.492, 0.189, 3.984], [1.154, 1.033, 5.981], [0.203, 3.414, 6.636], [7.851, 9.051, 8.607], [6.757, 4.37, 6.136], [10.258, 0.729, 2.077], [1.406, 5.389, 10.511], [1.513, 7.385, 6.872], [9.594, 5.496, 5.485], [3.966, 1.42, 2.168], [9.413, 7.487, 3.561], [0.58, 7.793, 9.282], [3.554, 4.285, 9.329], [5.363, 8.312, 4.641], [7.455, 2.393, 10.415], [0.28, 6.329, 4.226], [2.579, 7.584, 4.535], [6.225, 2.368, 1.361], [0.294, 1.387, 8.399], [5.568, 8.8, 9.434], [0.323, 10.212, 1.085], [6.581, 2.614, 7.996], [10.387, 8.205, 7.1], [3.914, 8.409, 6.627], [9.828, 5.002, 2.793], [7.813, 3.525, 3.473], [3.018, 10.324, 1.739], [2.151, 8.194, 0.001], [5.743, 2.193, 4.023], [8.82, 3.013, 1.151], [5.668, 7.265, 7.548], [8.007, 0.522, 3.483], [7.481, 8.187, 5.978], [10.89, 3.393, 9.815], [2.537, 2.515, 7.679], [6.674, 6.102, 4.177], [5.886, 9.892, 7.065], [4.624, 4.02, 2.675], [9.12, 9.781, 2.375], [1.864, 9.839, 5.862], [9.572, 5.4, 10.463], [4.461, 1.848, 9.581], [1.468, 1.13, 1.712], [3.23, 6.888, 9.412], [2.847, 9.238, 8.924], [8.001, 0.459, 0.86], [7.022, 8.21, 2.546]], "Si": [[6.456, 9.956, 8.61], [8.615, 8.215, 2.314], [8.51, 4.231, 2.212], [2.987, 5.455, 10.258], [0.409, 2.021, 9.877], [7.556, 3.178, 6.903], [5.109, 2.447, 2.545], [3.182, 2.693, 9.168], [0.173, 7.337, 7.764], [2.081, 8.165, 9.803], [1.317, 11.13, 5.029], [0.141, 0.46, 1.098], [10.087, 6.048, 4.017], [2.755, 0.389, 2.41], [2.445, 8.361, 5.947], [5.794, 8.435, 6.241], [5.984, 7.368, 3.48], [7.621, 2.024, 0.622], [1.035, 2.122, 7.123], [1.56, 6.943, 3.458], [8.811, 0.036, 2.223]], "Zn": [[5.72, 6.478, 0.536], [6.051, 4.286, 4.326], [8.86, 3.609, 9.668], [11.051, 9.535, 3.028], [7.579, 6.09, 6.08]]}}, "run_times": ["melt and quench on the learned potential PET-MAD-S 1.6 (with VASP's single points, to correct its pressure), 6 runs (95 to 103 atoms): 5,088 to 7,141 s each on 4 vCPUs (AMD EPYC).", "r²SCAN+rVV10 relaxation in VASP, 6 runs (95 to 103 atoms): 635 to 1,843 s each on 16 vCPUs (AMD EPYC, Intel Xeon).", "r²SCAN response to a field in VASP, 4 runs (95 to 103 atoms): 1,319 to 2,230 s each on 16 vCPUs (AMD EPYC).", "r²SCAN+rVV10 force constants in VASP, 4 runs (95 to 103 atoms): 1,155 to 1,371 s each on 16 vCPUs (AMD EPYC).", "r²SCAN+rVV10 elastic constants in VASP, 6 runs (95 to 103 atoms): 1,579 to 2,311 s each on 16 vCPUs (AMD EPYC, Intel Xeon).", "HSE06 levels in VASP, 4 runs (95 to 103 atoms): 114 to 189 s each on 16 vCPUs (AMD EPYC, Intel Xeon).", "r²SCAN optical spectrum in VASP, 4 runs (95 to 103 atoms): 604 to 808 s each on 16 vCPUs (AMD EPYC).", "r²SCAN response to a field in VASP (again, by damped steps, as the Born charges had missed their sum rule) (102 atoms): 2,677 s on 16 vCPUs (AMD EPYC)."]}